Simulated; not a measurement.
{"fragment": "CH2CHCC", "formula": "C4H3", "face": "C54-TiSi₂(131)", "about": "Part of a network of reactions for the thermal atomic layer deposition of TiSi2 on itself. The slab was cut from the crystal at rev-vdW-DF2's lattice (a = 4.805, b = 8.267, c = 8.541 Å), and is 7.5 Å thick, with its lowest 50% of atoms held and Si and Ti outermost. In rev-vdW-DF2 its surface energy is 10% above that of the lowest face that was tried, (111), at chemical potentials midway between those of the film's equilibria with its two neighbouring solids. In rev-vdW-DF2's tests of this slab with Cl, CO and an adatom, a finer k-mesh than the energies' moved an energy of adsorption by up to 0.01 eV (0.8%), a wider cell (where the site was the same) by 0.008 eV (0.5%), and more held layers by 0.01 eV (0.7%), where the percentages are of those energies' mean size. By rev-vdW-DF2's static energies this ending would take up more Si even at the film's Si-poor limit, so a lone fragment here binds to a face that would probably be partly covered. The film is taken to be this form of the crystal, though it may grow in another, or be amorphous.", "method": "Plane-wave PAW DFT. rev-vdW-DF2 made the structures and vibrations, from starts that learned potentials proposed, and r²SCAN+rVV10, optB88-vdW and RPBE are single points on those structures. optB88-vdW is close kin to rev-vdW-DF2, so their agreement shows little, and RPBE has no dispersion, so it binds large fragments too weakly. A star marks what is adsorbed. Each fragment is alone in its cell on a clean face, where a film that grows is crowded and rough. Energies are electronic, with no zero-point energy unless they say so. The slab is Ti24Si48, with its lowest 36 atoms held, in a cell of 1.11 nm² by 22.5 Å, with a dipole correction. Its k-mesh is 2×2 shifted for structures and 3×3 shifted for energies, which are extrapolated from a Gaussian smearing of 0.2 eV. Each energy had a search for lower electronic states. rev-vdW-DF2's also tested for a magnet, and the other methods have spin only where it found one. Free molecules and solids were relaxed in rev-vdW-DF2 too, in cells and meshes of their own, and each method has one cutoff for them and the slab. Atoms count as bonded within 1.22 times the sum of their covalent radii plus 0.1 Å, and hollows of different stacking aren't told apart. Wavenumbers are with the slab held still, so by the reduced mass the stretch of a bond to one of its atoms is too low, by up to about half where that atom is much the lighter.", "search": "The learned potential PET-MAD relaxed 112 starts, which were made by docking it at random sites. It then tried 64 changes to the lowest. Another learned potential relaxed 144 more starts. DFT relaxed 3 of the proposed structures.", "known_errors": ["Against 9 binding energies of H, O and small molecules on Ru, Rh and Ir, derived from measurements, the mean absolute error was 0.33 eV (29% of the mean size) in rev-vdW-DF2, 0.49 (43%) in r²SCAN+rVV10, 0.33 (29%) in optB88-vdW and 0.29 (25%) in RPBE. In rev-vdW-DF2, all of them were too strong. RPBE's error is mostly that of NH₃ and two alkanes, which it binds too weakly or not at all. In rev-vdW-DF2, 7 differences between them of over 0.2 eV (0.61 on average) were 25% off, and 100% had the right sign. So rev-vdW-DF2 missed our pass mark (0.2 eV and 25%, with differences under 50% off and 85% right in sign). Trends between faces are barely tested. No measured case had a halogen, a precursor or a large ligand, or was on Mo or a compound.", "A random 75 early fragments were searched again, about three times as hard and from another seed. In rev-vdW-DF2 that found a state over 0.1 eV lower (3% of a mean formation energy) in 6 of them, by at most 0.8 eV. The larger ones among them had had about 50 to 65 starts on PET-MAD, where later ones have 112."], "first_starts_that_became_something_else_on_PET-MAD": {"cyclo[CCCH2CH]*": 2, "CH2CCC* + H*": 1}, "formation_energy_eV": {"reaction": "4 CH4(g) → CH2CHCC* + 6.5 H2(g)", "rev-vdW-DF2": 3.91, "r²SCAN+rVV10": 4.49, "optB88-vdW": 3.9, "RPBE": 5.28, "range": "1.38 eV, 31% of their mean size (0.59 eV without RPBE)", "signs": "agree"}, "in_rev-vdW-DF2": {"bonded": "C to 2 Si and 1 Ti; C to 1 Si and 1 Ti; C to 1 Ti (×2)", "bonds_to_the_slab_Å": {"C1–Ti(s)": [1.98], "C1–Si(s)": [2.05, 2.07], "C2–Si(s)": [1.9], "C2–Ti(s)": [2.4], "C3–Ti(s)": [2.36], "C5–Ti(s)": [2.43]}, "own_bonds_Å": {"C1–C2": 1.45, "C2–C3": 1.43, "C3–H4": 1.1, "C3–C5": 1.39, "C5–H6": 1.09, "C5–H7": 1.09}, "bader_charge_e": -2.28, "bader_charges_e": {"C1": -1.28, "C2": -0.81, "C3": -0.11, "H4": 0.05, "C5": -0.21, "H6": 0.04, "H7": 0.04}, "work_function_eV": {"clean": 4.38, "with_it": 4.47}, "d_band_centre_of_the_bonded_atoms_when_clean_eV": 0.95, "largest_move_of_a_slab_atom_Å": 0.15, "wavenumbers_cm-1": "117 185 275 284 361 382 472 490 617 662 777 915 929 1112 1201 1228 1382 1478 3017 3047 3135", "poses_and_their_eV_above_it_on_the_structures_mesh": [["C to 2 Si and 1 Ti; C to 1 Si and 1 Ti; C to 1 Ti (×2)", 0.0], ["C to 2 Si and 1 Ti; C to 1 Si and 1 Ti; C to 1 Ti (×2)", 0.07], ["C to 2 Si and 1 Ti; C to 1 Si and 1 Ti (×2); C to 1 Ti; H to 1 Ti", 0.47]], "structure_Å": "C1 0.00 0.00 0.68; C2 0.75 1.18 1.08; C3 1.81 1.11 2.05; H4 1.99 0.12 2.49; C5 2.72 2.13 2.30; H6 2.48 3.18 2.11; H7 3.55 1.95 2.98; Si(s) 1.42 -0.57 -0.71; Si(s) -1.46 0.65 -0.61; Ti(s) -0.74 -1.69 -0.04; Si(s) 0.29 2.67 -0.01; Ti(s) 2.86 1.46 -0.03"}, "run_times": ["a search for a fragment's poses with the learned potential PET-MAD (79 atoms): 641 s on 16 vCPUs (Intel Xeon).", "relaxations with a learned potential, and not DFT (79 atoms): 28 s on one shared H100.", "rev-vdW-DF2 relaxation of a slab, 4 runs (72 to 79 atoms): 31 to 161 s each on 16 vCPUs (AMD EPYC, Intel Xeon).", "rev-vdW-DF2 single point on a slab, with a search for lower electronic states, 3 runs (72 to 79 atoms): 17 to 243 s each on 16 vCPUs (AMD EPYC, Intel Xeon).", "r²SCAN+rVV10 single point on a slab, with a search for lower electronic states, 2 runs (72 to 79 atoms): 89 to 97 s each on 16 vCPUs (AMD EPYC).", "optB88-vdW single point on a slab, with a search for lower electronic states, 2 runs (72 to 79 atoms): 41 to 46 s each on 16 vCPUs (AMD EPYC, Intel Xeon).", "RPBE single point on a slab, with a search for lower electronic states, 2 runs (72 to 79 atoms): 24 to 38 s each on 16 vCPUs (AMD EPYC, Intel Xeon).", "rev-vdW-DF2 force constants of an adsorbate by finite differences in the DFT code, 2 runs (79 atoms): 204 to 328 s each on 16 vCPUs (AMD EPYC, Intel Xeon)."]}